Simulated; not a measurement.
{"what": "the Zr 3d and O 1s XPS lines at a defect", "defect": "a vacancy of O", "place": "5.6 Å into the amorphous Hf₀.₅Zr₀.₅O₂ from interface 1, amorphous Hf₀.₅Zr₀.₅O₂ under amorphous SiO₂", "stack": "amorphous Hf₀.₅Zr₀.₅O₂ on amorphous SiO₂", "series": ["XPS lines: the vacancy at site 189 in a stack of amorphous HfO₂ on amorphous SiO₂, and in stacks of the same bonding, by the share of Zr among Hf and Zr"], "model": "The clean cell has 225 atoms and is 11.0 × 11.0 Å in the plane. It repeats 12 Å of amorphous Hf₀.₅Zr₀.₅O₂ and 12 Å of amorphous SiO₂, with no vacuum. The periodic stack has 12 Å of amorphous Hf₀.₅Zr₀.₅O₂ and 12 Å of amorphous SiO₂, with two abrupt interfaces and no hydrogen. Both glasses were melted and quenched together, with walls to keep their cations from mixing, on the learned potential NEP89, and then annealed on the learned potential PET-MAD, while a restraint kept the layers from polarising along the normal. This one was chosen from 12 that r²SCAN relaxed, by their energies, gaps, built-in fields and odd coordinations. It was made with Hf, of which Zr then replaced half. r²SCAN aged it by keeping whichever of 483 local disturbances lowered it, and relaxed its atoms and its period at a fixed area. It is one model of many possible local structures.", "method": "XPS binding energies by ΔSCF in VASP 6.6.1, with plane waves to 420 eV and PAW potentials, in the screened hybrid HSE06, the meta-GGA r²SCAN and the GGA PBEsol, each self-consistent. A binding energy is the total energy with one core electron taken from one atom, less the ground state's, with the atoms held. The valence electrons relax about the hole. The hole is spherical and has no spin, and the other core electrons are frozen, so there are no multiplets, spin–orbit splittings, satellites or widths. The structures were relaxed beforehand in our DFT code's HSE06. The runs have the one k-point (¼, ¼, ¼). The electron leaves the cell, and the hole's periodic images are removed by this study's own solution of Komsa and Pasquarello's model, with the layers' calculated optical permittivities. That leaves a lone hole at its nearest interface, with the thick layer on each side going on for ever, and with any layer of under 8.5 Å between them as it is. No layer has free carriers. The defect has the lowest form that a search found near its site, from starts that were built by rule or proposed by learned potentials. It's named as it was built, and its bonds show what it became. Only a few of the added and near atoms have a hole. Most near ones were picked for a bond to an added atom or for the largest change of their potential in our DFT code, so they aren't typical. Each charge has the spin that a search for lower electronic states found in our DFT code, and keeps it with the hole. Of the charges that stayed at the defect, those given are up to three that HSE06 has lowest as the Fermi level crosses the gap of amorphous Hf₀.₅Zr₀.₅O₂, with the one at its top, and the neutral one of a bare O vacancy. None under −4 was tried, and those over +4 only for some impurities and added protons. The defect's own images are removed by that model too, with static permittivities, and its cell is lined up with the clean stack at the far atoms. The PAW files are Hf_sv_GW, O, Si_GW and Zr_sv. VASP's warning from BRMIX comes once, as a charged cell's run starts from neutral atoms' densities, and is harmless there. Where mixing didn't settle, a run went on by direct minimisation, and any error from FEXCP is that first try's.", "known_errors": "Against measurements, this study's HSE06 values (r²SCAN's at metals) were off on average by 0.32 eV (28.4%) in 55 shifts of atoms at interfaces or defects (with the right sign in 50 of the 51 of 0.3 eV or more), 0.33 eV (12.1%) in 16 shifts between layers (with the right sign in 16 of the 16 of 0.3 eV or more) and 0.42 eV (42% of a typical shift of 1 eV) in 38 lines counted from another element's or from a metal's Fermi level. Our marks are 25% with nine right signs in ten for each of the first two groups, and 0.5 eV for the third. By those, the first misses. Without GeO₂'s values, whose miss led us to change Ge's PAW file, the first group was 0.29 eV (26.6%) off, and the first misses. 49 more measured values have no calculated one. A measured peak's assignment to a bonding is itself often inferred, and some were measured on another shell, as Ga's and Ge's 3d. Of the shifts in the first two groups, O's 12 were 0.50 eV (32.1%) off. As a test of the frozen core, HSE06's shifts between gas molecules were set against all-electron ΔSCF in PySCF: Zr 3d was, in one shift, 0.09 eV (4%) too large; O 1s was, on average over 15 shifts, 0.02 eV (1%) off. In r²SCAN, a cell of twice the area moved six shifts in three clean stacks by up to 0.04 eV (4% of a shift of 1 eV), and a 4 × 4 mesh of k-points by up to 0.01. A shift between two layers includes this model's interface dipole. Its error can only be judged from the band offsets, which have the functional's own error too. Over this study's defects the size checks average 0.02, 0.03 and 0.07 eV at charges 0, ±1 and ±2 (about 9, 3 and 6% of the initial-state changes), though far-reaching forms have none. At ±3 and ±4, where few have one, the correction for the defect's images averages 0.4 eV (25%). No higher charge has one, so those are the least sure. ", "notes": ["With the defect in charge +2, 12 bonds beyond the defect's own atoms have formed or broken, so the changes include a rearrangement of the stack.", "With the defect in charge 0, 5 bonds beyond the defect's own atoms have formed or broken, so the changes include a rearrangement of the stack.", "With the defect in charge −2, 11 bonds beyond the defect's own atoms have formed or broken, so the changes include a rearrangement of the stack.", "No value is given where a run didn't converge or gave no result. That is so in HSE06 for Zr1 in charge 0.", "No value is given where the hole pulls an empty level under the filled ones, and draws electrons into it, which sudden photoemission need not do. That is so in r²SCAN and PBEsol for Zr1 in charge 0."], "conventions": "A shift is positive where the binding energy is higher, and counts from a layer's mean line in the clean stack: Zr 3d and O 1s from that of the amorphous Hf₀.₅Zr₀.₅O₂. A mean line is that of the layer's regular inner atoms, with their mean initial state and the mean screening of up to three of them. A shift's initial-state part is that of the core's Kohn–Sham level in the ground state, and its final-state part is the rest, which comes from how the hole is screened. Each binding energy is calculated as a difference from the same line in a gas, and put on an absolute scale by the measured O 1s at 539.9 eV in H₂O (as given in Huang, J. Chem. Theory Comput., 20, 7990, 2024). A shift uses no measured value. The valence edge of amorphous Hf₀.₅Zr₀.₅O₂ is its bulk's, at the layer's middle in the clean stack, in each functional's own bands, and a crystal's includes spin–orbit coupling. Its distance from this cell's last filled level is our DFT code's, with r²SCAN's for PBEsol. A measurement from the Fermi level is higher by that level's height over the edge. An IAO charge is an atom's charge in our DFT code's intrinsic atomic orbitals, in HSE06, without the hole. Atoms keep their numbers in the clean stack. A depth counts from the plane that divides two layers, which an interface's own atoms can lie on either side of. Interface 1 is amorphous Hf₀.₅Zr₀.₅O₂ under amorphous SiO₂. Interface 2 is amorphous Hf₀.₅Zr₀.₅O₂ over amorphous SiO₂. Added atoms follow the last. A change is an atom's binding energy with the defect, less its own in the clean stack. Places in Å count from the defect's centre, with z across the layers. In the model of the images the defect is three Gaussian charges of either sign, at that centre and 4 Å above and below it, which add up to its own and are fitted to the far atoms' levels.", "mean_lines_of_the_clean_stack": [{"line": "Zr 3d", "layer": "amorphous Hf₀.₅Zr₀.₅O₂", "inner_atoms": 13, "of_which_a_hole_counts_in_the_mean": 3, "shift_eV": "the zero", "Zr 3d binding energy from the valence edge of amorphous Hf₀.₅Zr₀.₅O₂, less that of gaseous ZrF₄ from the vacuum, eV": {"HSE06": -11.94, "r²SCAN": -11.13, "PBEsol": -10.84}, "standard_deviation_of_their_initial_state_shifts_in_PBEsol_eV": 0.23, "slope_of_the_layer's_initial_state_shifts_along_z_in_PBEsol_eV_per_nm": -0.23, "part of the line that is screening by the other layers, in the continuum model, eV": 0.05}, {"line": "O 1s", "layer": "amorphous Hf₀.₅Zr₀.₅O₂", "inner_atoms": 40, "of_which_a_hole_counts_in_the_mean": 3, "shift_eV": "the zero", "O 1s binding energy from the valence edge of amorphous Hf₀.₅Zr₀.₅O₂, eV": {"HSE06": 527.39, "r²SCAN": 528.1, "PBEsol": 528.52}, "standard_deviation_of_their_initial_state_shifts_in_PBEsol_eV": 0.25, "slope_of_the_layer's_initial_state_shifts_along_z_in_PBEsol_eV_per_nm": -0.23, "part of the line that is screening by the other layers, in the continuum model, eV": 0.05}, {"line": "O 1s", "layer": "amorphous SiO₂", "inner_atoms": 34, "of_which_a_hole_counts_in_the_mean": 3, "shift_eV": {"HSE06": 1.87, "r²SCAN": 1.94, "PBEsol": 1.84}, "O 1s binding energy from the valence edge of amorphous Hf₀.₅Zr₀.₅O₂, eV": {"HSE06": 529.26, "r²SCAN": 530.05, "PBEsol": 530.36}, "standard_deviation_of_their_initial_state_shifts_in_PBEsol_eV": 0.18, "slope_of_the_layer's_initial_state_shifts_along_z_in_PBEsol_eV_per_nm": -0.12, "part of the line that is screening by the other layers, in the continuum model, eV": -0.1}], "the_same_atoms_in_the_clean_stack": [{"atom": "Zr37", "place": "4.9 Å into the amorphous Hf₀.₅Zr₀.₅O₂ from interface 2", "bonds_angstrom": {"O189": 2.026, "O218": 2.028, "O73": 2.03, "O181": 2.096, "O202": 2.184, "O63": 2.221, "O184": 2.803}, "iao_charge": 1.59, "Zr 3d shift, eV": {"HSE06": -0.26, "r²SCAN": -0.24, "PBEsol": -0.21}, "parts_of_PBEsol's_shift_eV": {"initial_state": -0.23, "final_state": 0.02}}, {"atom": "O80", "place": "2.7 Å into the amorphous Hf₀.₅Zr₀.₅O₂ from interface 1", "bonds_angstrom": {"Zr3": 2.058, "Hf24": 2.106, "Hf6": 2.127}, "bond_angles_degrees": [106, 122, 130], "iao_charge": -0.81, "O 1s shift, eV": {"HSE06": -0.17, "r²SCAN": -0.15, "PBEsol": -0.17}, "parts_of_PBEsol's_shift_eV": {"initial_state": -0.26, "final_state": 0.09}}, {"atom": "Zr1", "place": "2.5 Å into the amorphous Hf₀.₅Zr₀.₅O₂ from interface 1", "bonds_angstrom": {"O210": 1.928, "O224": 2.059, "O47": 2.079, "O215": 2.164, "O79": 2.202, "O43": 2.265}, "iao_charge": 1.63, "Zr 3d shift, eV": {"HSE06": -0.07, "r²SCAN": -0.06, "PBEsol": -0.05}, "parts_of_PBEsol's_shift_eV": {"initial_state": -0.13, "final_state": 0.08}}, {"atom": "O219", "place": "5.1 Å into the amorphous Hf₀.₅Zr₀.₅O₂ from interface 1", "bonds_angstrom": {"Zr17": 2.008, "Zr7": 2.008, "Zr33": 2.124}, "bond_angles_degrees": [107, 111, 140], "iao_charge": -0.74, "O 1s shift, eV": {"HSE06": -0.09, "r²SCAN": -0.08, "PBEsol": -0.07}, "parts_of_PBEsol's_shift_eV": {"initial_state": -0.12, "final_state": 0.05}}], "with_the_defect": [{"charge": "+2", "net_spin_moment_mu_B": 0, "Fermi levels at which our DFT code's HSE06 has it lowest of the charges that stayed at the defect, in eV over the valence edge of amorphous Hf₀.₅Zr₀.₅O₂ where that layer comes nearest, in a gap of 5.31 eV": [0.0, 4.11], "place": "5.6 Å into the amorphous Hf₀.₅Zr₀.₅O₂ from interface 1", "new_bonds_angstrom": {"Zr1–O161": 2.31, "Hf6–O79": 2.17, "Zr13–O70": 2.14, "Zr13–O81": 2.3, "Zr23–O58": 2.52, "Zr27–O105": 2.15, "Zr33–O80": 2.82}, "broken_bonds_angstrom": {"Zr1–O43": 3.11, "Zr1–O79": 3.61, "Hf2–O105": 3.41, "Zr13–O184": 3.54, "Zr27–O70": 3.13, "Zr31–O85": 2.96}, "atoms_with_a_hole": [{"atom": "Zr37", "which": "2.2 Å from the defect's centre", "place": "4.7 Å into the amorphous Hf₀.₅Zr₀.₅O₂ from interface 2", "bonds_angstrom": {"O218": 1.92, "O181": 2.094, "O73": 2.095, "O202": 2.103, "O184": 2.225, "O63": 2.255}, "iao_charge": 1.64, "Zr 3d shift, eV": {"HSE06": 0.31, "r²SCAN": 0.31, "PBEsol": 0.3}, "parts_of_PBEsol's_shift_eV": {"initial_state": 0.31, "final_state": -0.01}, "change_eV": {"HSE06": 0.57, "r²SCAN": 0.55, "PBEsol": 0.51}, "parts_of_PBEsol's_change_eV": {"initial_state": 0.54, "final_state": -0.03}}, {"atom": "O80", "which": "4.9 Å from the defect's centre", "place": "2.8 Å into the amorphous Hf₀.₅Zr₀.₅O₂ from interface 1", "bonds_angstrom": {"Hf24": 2.053, "Zr3": 2.14, "Hf6": 2.215, "Zr33": 2.825}, "iao_charge": -0.82, "O 1s shift, eV": {"HSE06": 0.19, "r²SCAN": 0.18, "PBEsol": 0.17}, "parts_of_PBEsol's_shift_eV": {"initial_state": 0.16, "final_state": 0.01}, "change_eV": {"HSE06": 0.36, "r²SCAN": 0.34, "PBEsol": 0.34}, "parts_of_PBEsol's_change_eV": {"initial_state": 0.42, "final_state": -0.08}}, {"atom": "Zr1", "which": "4.2 Å from the defect's centre", "place": "2.0 Å into the amorphous Hf₀.₅Zr₀.₅O₂ from interface 1", "bonds_angstrom": {"O210": 1.881, "O215": 1.986, "O224": 2.047, "O47": 2.061, "O161": 2.308}, "iao_charge": 1.6, "Zr 3d shift, eV": {"HSE06": 0.22, "r²SCAN": 0.21, "PBEsol": 0.19}, "parts_of_PBEsol's_shift_eV": {"initial_state": 0.06, "final_state": 0.13}, "change_eV": {"HSE06": 0.29, "r²SCAN": 0.26, "PBEsol": 0.24}, "parts_of_PBEsol's_change_eV": {"initial_state": 0.19, "final_state": 0.05}}, {"atom": "O219", "which": "2.1 Å from the defect's centre", "place": "5.1 Å into the amorphous Hf₀.₅Zr₀.₅O₂ from interface 1", "bonds_angstrom": {"Zr7": 2.017, "Zr33": 2.109, "Zr17": 2.197}, "bond_angles_degrees": [104, 125, 130], "iao_charge": -0.8, "O 1s shift, eV": {"HSE06": 0.42, "r²SCAN": 0.4, "PBEsol": 0.35}, "parts_of_PBEsol's_shift_eV": {"initial_state": 0.4, "final_state": -0.05}, "change_eV": {"HSE06": 0.5, "r²SCAN": 0.47, "PBEsol": 0.43}, "parts_of_PBEsol's_change_eV": {"initial_state": 0.52, "final_state": -0.09}}], "near_atoms_angstrom": {"Zr7": [1.91, 0.63, -0.38], "O184": [1.4, -1.36, -0.75], "O219": [0.66, 1.96, 0.48], "Zr37": [-0.36, -0.87, -2.03], "O202": [0.87, 0.84, -2.14], "O107": [-2.29, 0.89, 0.73], "Zr33": [-0.84, 1.67, 1.94], "O73": [-2.39, -0.6, -1.59], "O224": [2.48, 0.04, 1.58], "O181": [-1.13, -2.62, -1.19], "O119": [-2.32, -1.75, 1.19], "O77": [-1.19, -0.06, 3.06], "O186": [-2.09, 2.0, -2.16], "O215": [0.98, 1.95, 3.06], "Hf38": [-2.84, 2.56, -0.4], "O211": [2.56, 2.57, -1.28], "O106": [-1.57, 3.4, 1.01], "Zr1": [2.1, 0.39, 3.57], "O80": [-3.52, 1.9, 2.79]}, "PBEsol's initial-state changes of the near atoms' lines, with no hole, eV": {"Zr7 3d": 0.52, "O184 1s": 0.46, "O219 1s": 0.52, "Zr37 3d": 0.54, "O202 1s": 0.38, "O107 1s": 0.33, "Zr33 3d": 0.08, "O73 1s": 0.18, "O224 1s": 0.66, "O181 1s": 0.18, "O119 1s": 0.33, "O77 1s": 0.28, "O186 1s": 0.31, "O215 1s": 0.47, "Hf38 4f": 0.36, "O211 1s": 0.41, "O106 1s": 0.38}}, {"charge": "0", "net_spin_moment_mu_B": 0, "Fermi levels at which our DFT code's HSE06 has it lowest of the charges that stayed at the defect, in eV over the valence edge of amorphous Hf₀.₅Zr₀.₅O₂ where that layer comes nearest, in a gap of 5.31 eV": [4.36, 4.63], "place": "5.6 Å into the amorphous Hf₀.₅Zr₀.₅O₂ from interface 1", "new_bonds_angstrom": {"Zr13–O70": 2.28, "Zr27–O105": 2.22}, "broken_bonds_angstrom": {"Hf2–O105": 3.27, "Zr27–O70": 3.27, "Zr31–O85": 3.01}, "atoms_with_a_hole": [{"atom": "Zr37", "which": "2.1 Å from the defect's centre", "place": "4.8 Å into the amorphous Hf₀.₅Zr₀.₅O₂ from interface 2", "bonds_angstrom": {"O218": 2.027, "O73": 2.071, "O181": 2.105, "O202": 2.206, "O63": 2.279, "O184": 2.439}, "iao_charge": 1.29, "Zr 3d shift, eV": {"HSE06": -1.88, "r²SCAN": -1.64, "PBEsol": -1.41}, "parts_of_PBEsol's_shift_eV": {"initial_state": -0.73, "final_state": -0.68}, "change_eV": {"HSE06": -1.62, "r²SCAN": -1.4, "PBEsol": -1.2}, "parts_of_PBEsol's_change_eV": {"initial_state": -0.5, "final_state": -0.7}}, {"atom": "O80", "which": "5.1 Å from the defect's centre", "place": "2.8 Å into the amorphous Hf₀.₅Zr₀.₅O₂ from interface 1", "bonds_angstrom": {"Zr3": 2.051, "Hf24": 2.113, "Hf6": 2.128}, "bond_angles_degrees": [107, 122, 129], "iao_charge": -0.81, "O 1s shift, eV": {"HSE06": -0.06, "r²SCAN": -0.05, "PBEsol": -0.08}, "parts_of_PBEsol's_shift_eV": {"initial_state": -0.14, "final_state": 0.06}, "change_eV": {"HSE06": 0.11, "r²SCAN": 0.1, "PBEsol": 0.08}, "parts_of_PBEsol's_change_eV": {"initial_state": 0.12, "final_state": -0.04}}, {"atom": "Zr1", "which": "4.1 Å from the defect's centre", "place": "2.5 Å into the amorphous Hf₀.₅Zr₀.₅O₂ from interface 1", "bonds_angstrom": {"O210": 1.934, "O224": 2.055, "O47": 2.071, "O215": 2.12, "O79": 2.187, "O43": 2.367}, "iao_charge": 1.63}, {"atom": "O219", "which": "2.3 Å from the defect's centre", "place": "5.2 Å into the amorphous Hf₀.₅Zr₀.₅O₂ from interface 1", "bonds_angstrom": {"Zr7": 2.024, "Zr33": 2.053, "Zr17": 2.089}, "bond_angles_degrees": [109, 115, 136], "iao_charge": -0.74, "O 1s shift, eV": {"HSE06": -0.09, "r²SCAN": -0.07, "PBEsol": -0.05}, "parts_of_PBEsol's_shift_eV": {"initial_state": 0.0, "final_state": -0.05}, "change_eV": {"HSE06": -0.01, "r²SCAN": 0.01, "PBEsol": 0.02}, "parts_of_PBEsol's_change_eV": {"initial_state": 0.13, "final_state": -0.11}}], "near_atoms_angstrom": {"Zr7": [1.77, 0.61, -0.64], "Zr37": [-0.49, -0.72, -1.92], "O219": [0.84, 2.06, 0.42], "Zr33": [-0.66, 1.42, 1.67], "O224": [2.37, -0.34, 1.12], "O107": [-2.42, 0.87, 0.84], "O202": [0.85, 0.96, -2.43], "O184": [1.73, -1.61, -1.41], "O73": [-2.51, -0.53, -1.48], "O181": [-1.17, -2.57, -1.16], "O119": [-2.28, -1.92, 1.24], "O77": [-1.29, -0.22, 2.96], "O215": [1.07, 1.53, 3.01], "O186": [-2.04, 2.04, -2.06], "O106": [-1.5, 3.26, 0.95], "Hf38": [-2.92, 2.54, -0.34], "O218": [0.34, -1.56, -3.57], "Zr1": [2.69, 0.15, 3.09], "O80": [-3.99, 1.58, 2.84]}, "PBEsol's initial-state changes of the near atoms' lines, with no hole, eV": {"Zr7 3d": -0.59, "Zr37 3d": -0.5, "O219 1s": 0.13, "Zr33 3d": -0.17, "O224 1s": 0.0, "O107 1s": 0.11, "O202 1s": -0.18, "O184 1s": -0.16, "O73 1s": -0.1, "O181 1s": -0.07, "O119 1s": 0.05, "O77 1s": 0.01, "O215 1s": 0.09, "O186 1s": -0.01, "O106 1s": 0.07, "Hf38 4f": 0.11, "O218 1s": 0.14}}, {"charge": "−2", "net_spin_moment_mu_B": 0, "Fermi levels at which our DFT code's HSE06 has it lowest of the charges that stayed at the defect, in eV over the valence edge of amorphous Hf₀.₅Zr₀.₅O₂ where that layer comes nearest, in a gap of 5.31 eV": [4.78, 5.31], "place": "5.6 Å into the amorphous Hf₀.₅Zr₀.₅O₂ from interface 1", "new_bonds_angstrom": {"Zr1–O161": 2.81, "Hf6–O79": 2.21, "Zr13–O70": 2.19, "Zr13–O81": 2.53, "Zr27–O105": 2.13}, "broken_bonds_angstrom": {"Zr1–O43": 2.93, "Zr1–O79": 3.42, "Hf2–O105": 3.42, "Zr13–O184": 2.96, "Zr27–O70": 3.23, "Zr31–O85": 3.08}, "atoms_with_a_hole": [{"atom": "Zr37", "which": "2.1 Å from the defect's centre", "place": "4.9 Å into the amorphous Hf₀.₅Zr₀.₅O₂ from interface 2", "bonds_angstrom": {"O218": 2.053, "O73": 2.106, "O181": 2.128, "O202": 2.212, "O184": 2.306, "O63": 2.376}, "iao_charge": 1.25, "Zr 3d shift, eV": {"HSE06": -2.59, "r²SCAN": -2.28, "PBEsol": -1.99}, "parts_of_PBEsol's_shift_eV": {"initial_state": -1.24, "final_state": -0.75}, "change_eV": {"HSE06": -2.32, "r²SCAN": -2.04, "PBEsol": -1.78}, "parts_of_PBEsol's_change_eV": {"initial_state": -1.01, "final_state": -0.77}}, {"atom": "O80", "which": "5.1 Å from the defect's centre", "place": "2.8 Å into the amorphous Hf₀.₅Zr₀.₅O₂ from interface 1", "bonds_angstrom": {"Hf24": 2.039, "Zr3": 2.059, "Hf6": 2.206}, "bond_angles_degrees": [103, 109, 132], "iao_charge": -0.8, "O 1s shift, eV": {"HSE06": -0.55, "r²SCAN": -0.52, "PBEsol": -0.49}, "parts_of_PBEsol's_shift_eV": {"initial_state": -0.57, "final_state": 0.08}, "change_eV": {"HSE06": -0.38, "r²SCAN": -0.37, "PBEsol": -0.33}, "parts_of_PBEsol's_change_eV": {"initial_state": -0.31, "final_state": -0.02}}, {"atom": "Zr1", "which": "3.9 Å from the defect's centre", "place": "2.3 Å into the amorphous Hf₀.₅Zr₀.₅O₂ from interface 1", "bonds_angstrom": {"O224": 1.965, "O210": 1.988, "O47": 2.043, "O215": 2.054, "O161": 2.808}, "iao_charge": 1.34, "Zr 3d shift, eV": {"HSE06": -2.37, "r²SCAN": -2.21, "PBEsol": -1.99}, "parts_of_PBEsol's_shift_eV": {"initial_state": -1.35, "final_state": -0.64}, "change_eV": {"HSE06": -2.3, "r²SCAN": -2.15, "PBEsol": -1.93}, "parts_of_PBEsol's_change_eV": {"initial_state": -1.22, "final_state": -0.71}}, {"atom": "O219", "which": "2.2 Å from the defect's centre", "place": "5.2 Å into the amorphous Hf₀.₅Zr₀.₅O₂ from interface 1", "bonds_angstrom": {"Zr7": 2.004, "Zr17": 2.06, "Zr33": 2.22}, "bond_angles_degrees": [108, 118, 133], "iao_charge": -0.77, "O 1s shift, eV": {"HSE06": -0.76, "r²SCAN": -0.7, "PBEsol": -0.64}, "parts_of_PBEsol's_shift_eV": {"initial_state": -0.49, "final_state": -0.15}, "change_eV": {"HSE06": -0.67, "r²SCAN": -0.63, "PBEsol": -0.57}, "parts_of_PBEsol's_change_eV": {"initial_state": -0.36, "final_state": -0.21}}], "near_atoms_angstrom": {"Zr7": [1.71, 0.62, -0.5], "Zr37": [-0.37, -0.79, -1.87], "O219": [0.67, 2.05, 0.44], "O184": [1.65, -1.56, -1.05], "Zr33": [-0.77, 1.43, 2.02], "O107": [-2.4, 0.91, 0.81], "O202": [0.89, 0.95, -2.4], "O224": [2.51, 0.0, 1.37], "O73": [-2.43, -0.56, -1.51], "O181": [-1.15, -2.62, -1.11], "O119": [-2.35, -1.76, 1.24], "O186": [-2.05, 2.04, -2.07], "O77": [-1.74, 0.05, 3.2], "O215": [1.04, 2.02, 3.02], "Hf38": [-2.83, 2.58, -0.29], "O106": [-1.54, 3.37, 1.07], "Zr1": [2.09, 0.27, 3.27], "O80": [-3.75, 1.9, 2.84]}, "PBEsol's initial-state changes of the near atoms' lines, with no hole, eV": {"Zr7 3d": -1.06, "Zr37 3d": -1.01, "O219 1s": -0.36, "O184 1s": -0.51, "Zr33 3d": -0.8, "O107 1s": -0.39, "O202 1s": -0.51, "O224 1s": -0.05, "O73 1s": -0.44, "O181 1s": -0.42, "O119 1s": -0.35, "O186 1s": -0.19, "O77 1s": -0.44, "O215 1s": -0.45, "Hf38 4f": -0.26, "O106 1s": -0.45, "Zr1 3d": -1.22}}], "agreement_of_the_functionals_on_the_changes": {"margin": 0.1, "all methods": {"on_each_atom's_sign": {"agree": 9, "disagree": 0, "too_close_to_tell": 2}, "on_each_pair's_order": {"agree": 50, "disagree": 0, "too_close_to_tell": 5}}, "r²SCAN against HSE06": {"on_each_atom's_sign": {"agree": 9, "disagree": 0, "too_close_to_tell": 2}, "on_each_pair's_order": {"agree": 51, "disagree": 0, "too_close_to_tell": 4}, "mean_difference": 0.0555, "mean_absolute_difference_as_percent_of_the_mean_size": 9.1, "mean_absolute_difference_in_changes_between_atoms_as_percent_of_their_mean_size": 9.4}, "PBEsol against HSE06": {"on_each_atom's_sign": {"agree": 9, "disagree": 0, "too_close_to_tell": 2}, "on_each_pair's_order": {"agree": 50, "disagree": 0, "too_close_to_tell": 5}, "mean_difference": 0.116, "mean_absolute_difference_as_percent_of_the_mean_size": 19.1, "mean_absolute_difference_in_changes_between_atoms_as_percent_of_their_mean_size": 19.3}}, "median minutes for one hole on 32 CPUs, with each functional starting from the last one's orbitals": {"PBEsol": 4.8, "r²SCAN": 4.8, "HSE06": 25.8}, "run_times": ["single points of the ground state in VASP, in PBEsol, then r²SCAN, then HSE06, 4 runs (224 to 225 atoms): 2,856 to 5,775 s each on 32 vCPUs (AMD EPYC, Intel Xeon).", "single points with a core hole in VASP, in PBEsol, then r²SCAN, then HSE06, 24 runs (224 to 225 atoms): 1,495 to 6,498 s each on 32 vCPUs (AMD EPYC, Intel Xeon)."]}